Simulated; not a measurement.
{"formula": "Hf2ZrPd2Cu2As4", "space_group": "Pm", "property": "orbital make-up of the electronic states", "method": {"name": "r²SCAN, with Löwdin's projections of the states", "program": "our DFT code", "known_error": "In our tests on 61 crystals, our DFT code and VASP agreed within 0.05 eV on a centre and 1 point on a share nine times in ten, but another choice of orbitals often changes a share by 10 to 60% of itself, and typically moves a centre by 0.1 eV, or by 0.3 for an early metal's d and 0.7 for a metal's p."}, "notes": ["Our DFT code projects the states on free atoms' orbitals, made orthogonal by Löwdin's method, and our own script averages over energy, so counts and shares are approximate.", "A shell's centre is the mean energy of the middle 80% of its filled states, over all its element's atoms, and its marks are the means around their 10% and 90% points. Its count includes its share of the bonds, so a formally empty shell has one too.", "Energies are from the Fermi level, and states are counted down to −12 eV, or −17 for Hf 5d, Zr 4d, As 4s and As 4p. A shell may have gaps between its marks, so its centre is a mean and needn't be a level. Weight in a distant band can pull a mark far out, and the centre too.", "Densities of states are of both spins, and are converged to about 5%, except beside narrow peaks and in dips. Those at the Fermi level are averaged over about 0.1 eV, so beside a steep edge they take in its tail.", "The rest of the states lies in shells that aren't named, such as most elements' outer s, or in no orbital, as between the atoms. Most metals' empty p shells aren't projected on, so their neighbours' counts and shares take in part of that weight.", "These states are calculated without spin–orbit coupling, which would split Hf 5d."], "values": {"filled_shells": {"Hf 5d": {"electrons_per_atom": 3.1, "centre_eV": -3.29, "lower_mark_eV": null, "upper_mark_eV": -0.6}, "Zr 4d": {"electrons_per_atom": 3.2, "centre_eV": -2.95, "lower_mark_eV": -7.7, "upper_mark_eV": -0.4}, "Pd 4d": {"electrons_per_atom": 9.2, "centre_eV": -3.79, "lower_mark_eV": -5.6, "upper_mark_eV": -1.8}, "Cu 3d": {"electrons_per_atom": 9.7, "centre_eV": -3.87, "lower_mark_eV": -5.1, "upper_mark_eV": -2.6}, "As 4s": {"electrons_per_atom": 1.5, "centre_eV": -12.24, "lower_mark_eV": -13.1, "upper_mark_eV": -7.5}, "As 4p": {"electrons_per_atom": 3.8, "centre_eV": -4.33, "lower_mark_eV": -6.7, "upper_mark_eV": -1.5}}, "states_at_the_fermi_level_per_eV_per_atom": 0.37, "mean_states_per_eV_per_atom_in_ranges_from_the_fermi_level": {"−1.5 to 0 eV": 0.36, "−0.3 to 0 eV": 0.41, "0 to 0.3 eV": 0.39, "0 to 1.5 eV": 0.48}, "shares_at_the_fermi_level_percent": {"Hf 5d": 35, "Zr 4d": 23, "As 4p": 15, "Pd 4d": 12, "Cu 3d": 5, "As 4s": 2, "the rest": 8}, "states_at_the_fermi_level_per_eV_per_atom_of_its_element": {"Hf 5d": 0.71, "Zr 4d": 0.93, "Pd 4d": 0.24, "Cu 3d": 0.095, "As 4s": 0.016, "As 4p": 0.15}}, "structure": {"cell": {"a": 6.523, "b": 3.872, "c": 7.633, "beta": 91.04}, "sites": [["Hf", "1a", 0, 0, 0], ["Hf", "1b", 0.4218, 0.5, 0.5116], ["Zr", "1a", 0.5009, 0, 0.8653], ["Pd", "1a", 0.111, 0, 0.6127], ["Pd", "1b", 0.8105, 0.5, 0.7448], ["Cu", "1a", 0.5934, 0, 0.251], ["Cu", "1b", 0.3463, 0.5, 0.1396], ["As", "1a", 0.2083, 0, 0.2989], ["As", "1a", 0.7153, 0, 0.547], ["As", "1b", 0.2077, 0.5, 0.8291], ["As", "1b", 0.7186, 0.5, 0.0793]], "relaxed_in": "r²SCAN", "starting_structure": "a calculated one from the Open Quantum Materials Database"}, "ground_state": {"method": "r²SCAN", "program": "our DFT code", "energy_above_hull_meV_per_atom": 73, "magnetic_order": "none"}, "notes_on_the_results": {"notes": ["Part of Hf 5d lies far down, among the s bands, which pull its lower mark down to −8.6 eV, so that isn't given as a value.", "Within 1.5 eV of the Fermi level the density of states, per eV and atom and averaged over about 0.1 eV, is highest (0.71) at −1.35 eV. Within 1.5 eV of the Fermi level it is lowest (0.11) at −0.60 eV."]}, "run_times": {"this_property": ["Our DFT code, r²SCAN single point with density of states (11 atoms, 270 k-points, 1,530-point k-mesh for the density of states): 1.8 min on 16 vCPUs (AMD EPYC)."]}}